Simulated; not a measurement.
{"formula": "Cs2USb2S6", "space_group": "C2/m", "property": "orbital make-up of the electronic states", "method": {"name": "r²SCAN+rVV10, with Löwdin's projections of the states", "program": "our DFT code", "known_error": "In our tests on 61 crystals, our DFT code and VASP agreed within 0.05 eV on a centre and 1 point on a share nine times in ten, but another choice of orbitals often changes a share by 10 to 60% of itself, and typically moves a centre by 0.1 eV, or by 0.3 for an early metal's d and 0.7 for a metal's p."}, "notes": ["Our DFT code projects the states on free atoms' orbitals, made orthogonal by Löwdin's method, and our own script averages over energy, so counts and shares are approximate.", "A shell's centre is the mean energy of the middle 80% of its filled states, over all its element's atoms, and its marks are the means around their 10% and 90% points. Its count includes its share of the bonds, so a formally empty shell has one too.", "Energies are from the valence-band top, and states are counted down to −12 eV, or −17 for Cs 5p, U 6d, Sb 5s, Sb 5p and S 3p. A shell may have gaps between its marks, so its centre is a mean and needn't be a level. Weight in a distant band can pull a mark far out, and the centre too.", "In reality the 5f states of U are much changed by spin–orbit coupling and by correlation, which are left out, so their figures are only a rough guide.", "The shares of the highest filled and the lowest empty state are means over any states that are degenerate with them. Those within 0.3 eV can differ, since a flatter band nearby can outweigh that state.", "The rest of the states lies in shells that aren't named, such as most elements' outer s, or in no orbital, as between the atoms. Most metals' empty p shells aren't projected on, so their neighbours' counts and shares take in part of that weight.", "The empty d shell of Cs isn't projected on, so the other atoms' shares take in part of that weight.", "The d shell of U is wide enough to take in part of the neighbours' states, so its weight in the filled states can be too high.", "These states are calculated without spin–orbit coupling, which would split Cs 5p and Sb 5p.", "The remaining notes are on the crystal's structure and ground state.", "Without spin–orbit coupling, a narrow gap in r²SCAN+rVV10 of a compound of Sb, Te, Hg or Tl can be too wide as well as too narrow.", "With spin–orbit coupling a gap in r²SCAN+rVV10 is usually too narrow, so it needn't be nearer the real one than the gap without."], "values": {"filled_shells": {"Cs 5p": {"electrons_per_atom": 6.0, "centre_eV": -7.75, "lower_mark_eV": -8.0, "upper_mark_eV": -7.5}, "U 6d": {"electrons_per_atom": 2.9, "centre_eV": null, "lower_mark_eV": null, "upper_mark_eV": -1.6}, "U 5f": {"electrons_per_atom": 2.8, "centre_eV": -1.34, "lower_mark_eV": -2.3, "upper_mark_eV": -0.6}, "Sb 5s": {"electrons_per_atom": 1.8, "centre_eV": -8.43, "lower_mark_eV": -13.2, "upper_mark_eV": -2.6}, "Sb 5p": {"electrons_per_atom": 2.7, "centre_eV": null, "lower_mark_eV": null, "upper_mark_eV": -0.4}, "S 3p": {"electrons_per_atom": 4.5, "centre_eV": -1.99, "lower_mark_eV": -4.1, "upper_mark_eV": -0.7}}, "shares_within_0.3_eV_of_the_valence_band_top_percent": {"S 3p": 50, "Sb 5p": 35, "U 5f": 7, "Sb 5s": 2, "U 6d": 1, "the rest": 5}, "shares_within_0.3_eV_of_the_conduction_band_bottom_percent": {"U 5f": 94, "Sb 5p": 3, "S 3p": 1, "the rest": 2}, "shares_of_the_highest_filled_state_percent": {"S 3p": 43, "Sb 5p": 39, "U 5f": 11, "Sb 5s": 2, "the rest": 5}, "shares_of_the_lowest_empty_state_percent": {"U 5f": 97, "Sb 5p": 2, "S 3p": 1, "the rest": 1}}, "structure": {"cell": {"a": 15.414, "b": 7.14, "c": 7.533, "beta": 117.29}, "sites": [["Cs", "4i", 0.2424, 0, 0.7738], ["U", "2a", 0, 0, 0], ["Sb", "4i", 0.4558, 0, 0.6317], ["S", "4i", 0.1658, 0, 0.2611], ["S", "8j", 0.065, 0.2541, 0.8323]], "relaxed_in": "r²SCAN+rVV10", "starting_structure": "a calculated one from the Alexandria database"}, "ground_state": {"method": "r²SCAN+rVV10", "program": "our DFT code", "energy_above_hull_meV_per_atom": 138, "magnetic_order": "none"}, "notes_on_the_results": {"notes": ["Part of U 6d lies far down, among the s bands, which pull its lower mark down to −12.2 eV, and can pull its centre too, which comes out at −4.46 eV, so neither is given as a value.", "Part of Sb 5p lies far down, among the s bands, which pull its lower mark down to −9.6 eV, and can pull its centre too, which comes out at −3.17 eV, so neither is given as a value.", "The highest energy at which Cs 5p holds most of the states is −7.51 eV, with no empty range between that and the next filled states."]}, "run_times": {"this_property": ["Our DFT code, r²SCAN+rVV10 single point with density of states (11 atoms, 5×5×5 k-mesh, 9×9×9 k-mesh for the density of states): 84 s on 16 vCPUs (Intel Xeon)."]}}